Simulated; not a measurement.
{"formula": "Zr2Ta3Fe", "space_group": "P6_3/mmc", "property": "plasma frequency and Fermi velocity", "method": {"name": "r²SCAN", "program": "The DFT code and BoltzTraP2 26.3.1", "known_error": "In our tests on 28 metals, its plasma frequencies missed the measured ones by 13% in the median and were mostly too high, most of all in the magnets Fe and FeSn, at 1.7 and 2.6 times the measured."}, "notes": ["BoltzTraP2 interpolated the bands from 504 irreducible k-points. The sums over the Fermi surface are at 300 K, without spin–orbit coupling. The plasma frequency is Drude's, unscreened. All electrons are taken to have one mean free path λ, which isn't calculated. Correlations that make electrons heavier are left out.", "These are the figures of the magnetic order that is given, and can change much with that order.", "The remaining notes are on the crystal's structure and ground state.", "r²SCAN puts the magnetic metals Cr, Fe and Co too low in energy beside many of their compounds, so one that has been made can seem unstable, most of all where that element is among its competing phases.", "r²SCAN can give a metal moments that are too large, or that the real one lacks, and can choose the wrong order."], "values": {"plasma_frequency_eV": 3.16, "rms_fermi_velocity_1e5_m_per_s": 3.09, "resistivity_times_mean_free_path_1e-16_ohm_m2": 16.9, "lowest_plasma_frequency_eV": 3.08, "highest_plasma_frequency_eV": 3.19, "resistivity_times_mean_free_path_along_best_axis_1e-16_ohm_m2": 16.3, "resistivity_times_mean_free_path_along_worst_axis_1e-16_ohm_m2": 17.2, "spin_polarisation_of_current_percent": -1}, "structure": {"cell": {"a": 5.623, "c": 8.221}, "sites": [["Zr", "4f", "1/3", "2/3", 0.0622], ["Ta", "6h", 0.8339, 0.6678, 0.25], ["Fe", "2a", 0, 0, 0]], "relaxed_in": "r²SCAN", "starting_structure": "a calculated one from the Alexandria database"}, "ground_state": {"method": "r²SCAN", "program": "dft", "energy_above_hull_meV_per_atom": 23, "magnetic_order": "ferrimagnetic"}, "notes_on_the_results": {"notes": ["The plasma frequency is 3.19 eV in the ab plane and 3.08 along c, with a root mean square of 3.16.", "The resistivity times λ is 17.2 × 10⁻¹⁶ Ω m² in the ab plane and 16.3 along c, with a harmonic mean of 16.9.", "The mean plasma frequency is 2.22 eV for the majority spin and 2.25 eV for the minority spin, which add in squares. In these sums the two spins have 0.43 and 0.32 states per eV and atom, with root-mean-square velocities of 2.87 and 3.36 × 10⁵ m/s. With one relaxation time, the current's spin polarisation is 1%, in favour of the minority spin."]}, "run_times": {"this_property": ["r²SCAN single point with band energies, 7 runs (12 atoms, 864 k-points, spin-polarised): from 19 s (bands at 48 k-points) to 57 s (bands at 504 k-points) on 16 vCPUs (AMD EPYC), summing to 4.5 min.", "BoltzTraP2, band interpolation and Boltzmann transport, 4 runs (12 atoms): from 5 s (21 bands, 48 irreducible k-points) to 9 s (22 bands, 504 irreducible k-points) on 4 vCPUs (AMD EPYC), summing to 25 s.", "Together these used 73 vCPU-minutes."]}}